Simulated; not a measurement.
{"formula": "KIn2PuCl6", "space_group": "C2", "property": "relaxed structure and formation energy", "method": {"name": "r²SCAN+U (U = 1 eV on Pu)", "program": "dft", "known_error": "On 18 oxides and halides of Np and Pu in our tests, each left out of the fit of its elements' energies, it missed measured formation enthalpies by 0.04 eV per atom on average, but, partly against estimated enthalpies, it put some halides 0.05 to 0.27 too low."}, "notes": ["A learned potential took the relaxation's first steps, and DFT finished it. No distortion of lower symmetry was looked for, except any that an order of spins or orbitals brings, so the crystal may be unstable against one.", "The values with spin–orbit coupling rest on a further run, with no atom moved and the spins started along c. All the others leave it out.", "The hull is built from a list of measured and predicted phases of these elements, in the same method. Most of those were relaxed by a learned potential and then loosely by DFT, which in a few left the potential's cell as it was.", "The energies of the metals with a U, and of O₂, F₂ and Cl₂, each have a shift that is fitted to measured formation enthalpies.", "The density takes Pu's mass number as 244.", "A label such as Cl1 counts that element's sites, in the structure's order.", "The formation energy is relative to bcc K, tetragonal In, Pu's fitted energy and Cl₂'s fitted energy.", "Our list of phases has no other structure of this formula, so none was compared.", "The moments on plutonium are the spins alone, without the orbital moment, which opposes the spin and is usually as large or larger. The real moments on plutonium, and their order, may be quite different, or they may vanish. With five 5f electrons plutonium's real moment is about 1 μB at most, and with six it is zero, so a larger spin here doesn't mean a larger real moment.", "Plutonium has no stable isotope, so this crystal is radioactive.", "The formation energy isn't corrected for spin–orbit coupling.", "In our tests on NpO₂ and PuO₂, the gap in r²SCAN+U was 0.9 to 1.4 eV too narrow (against the measured gaps in McCleskey et al., J. Appl. Phys. 113, 013515, 2013).", "With spin–orbit coupling a gap in r²SCAN+U is usually too narrow, so it needn't be nearer the real one than the gap without.", "r²SCAN+U can choose the wrong magnetic order, or give one to a crystal that really has none."], "caution": "Some of these results are doubtful; see the notes after them.", "values": {"formation_energy_eV_per_atom": -1.803, "energy_above_hull_meV_per_atom": 43, "band_gap_eV": 2.02, "gap_is_direct": false, "least_direct_gap_eV": 2.04, "density_g_per_cm3": 3.51, "volume_Å3_per_atom": 34.36, "magnetic_order": "ferromagnetic", "kind_of_order_is_decided_in_this_method": false, "net_moment_μB_per_formula_unit": 5.0, "band_gap_with_spin_orbit_eV": 1.87, "dimensions_of_bonding": 3, "is_polar": true, "nearest_neighbours_Å": {"Pu–Cl": 2.72, "In–Cl": 2.89, "K–Cl": 3.07}, "neighbours": {"K": "6 Cl (2 at 3.07, 2 at 3.11 and 2 at 3.15 Å) [KCl₆ octahedron, angles 76 to 107°]", "In": "3 Cl (1 at 2.89, 1 at 2.98 and 1 at 3.04 Å) [distorted InCl₃ trigonal pyramid; 3 more Cl at 3.63 to 3.69 Å]", "Pu": "6 Cl (2 at 2.72 and 4 at 2.74 Å) [PuCl₆ octahedron, angles 81 to 97°]", "Cl1": "1 Pu at 2.72 Å, 1 In at 2.98 Å and 1 K at 3.15 Å", "Cl2": "1 Pu at 2.74 Å, 1 In at 2.89 Å and 1 K at 3.07 Å", "Cl3": "1 Pu at 2.74 Å, 1 In at 3.04 Å and 1 K at 3.11 Å"}, "lowest_mixture_of_other_formulas": [{"formula": "In2PuCl5", "space_group": "Pnma", "share_of_atoms": 0.4, "formation_energy_eV_per_atom": -1.728, "structure_is_from": "Alexandria"}, {"formula": "K2PuCl5", "space_group": "Pnma", "share_of_atoms": 0.4, "formation_energy_eV_per_atom": -2.403, "structure_is_from": "the Materials Project"}, {"formula": "InCl", "space_group": "P2_13", "share_of_atoms": 0.2, "formation_energy_eV_per_atom": -0.968, "structure_is_from": "the Materials Project"}], "energy_above_that_mixture_meV_per_atom": 43}, "structure": {"cell": {"a": 13.014, "b": 7.686, "c": 8.14, "beta": 122.44}, "sites": [["K", "2a", 0, 0, 0], ["In", "4c", 0.2411, 0.9424, 0.7116], ["Pu", "2b", 0, 0.5108, 0.5], ["Cl", "4c", 0.0711, 0.2702, 0.3358], ["Cl", "4c", 0.0771, 0.7622, 0.3507], ["Cl", "4c", 0.2256, 0.572, 0.8259]], "relaxed_in": "r²SCAN+U (U = 1 eV on Pu)", "before_relaxation": {"source": "a calculated one from the Alexandria database", "space_group": "R3", "cell": {"a": 7.821, "c": 20.055}, "sites": [["K", "3a", 0, 0, 0], ["In", "3a", 0, 0, 0.2094], ["In", "3a", 0, 0, 0.714], ["Pu", "3a", 0, 0, 0.5084], ["Cl", "9b", 0.0209, 0.7431, 0.5976], ["Cl", "9b", 0.0738, 0.3443, 0.104]]}}, "notes_on_the_results": {"notes": ["The crystal's relaxation moved far from the starting structure.", "The crystal's relaxation began in space group R3 with 10 atoms in the primitive cell, and didn't keep that symmetry.", "Through its 3 Cl, In shares an edge with 1 Pu, and a corner with 1 Pu. Through its 6 Cl, Pu shares edges with 2 In, and corners with 2 In. That count leaves out K.", "The magnetic order is undecided, since the lowest states are too close to rank with confidence. The spins lie 7.6 Å or more apart and hardly couple, so they would be paramagnetic at all but the lowest temperatures.", "Occupations of the f shells' natural orbitals, out of 1 for each spin, with U = 1 eV on Pu: Pu, majority 1.00, 0.99 × 4, 0.07, 0.06 and minority 0.04 × 2, 0.03, 0.02, 0.01 × 2, 0.00. These 5f orbitals are found without spin–orbit coupling, which would mix them, so the real states are combinations of them.", "The electrons with a U may settle in several states, and this is the lowest that a search found in this cell. The orbitals with a U have less symmetry than the starting structure, and the atoms were free to follow. An order of f orbitals can distort a crystal far more here than it really does.", "The band gap is indirect, from Γ to the zone-boundary point k = (1, 0, −0.5). Both edges of the gap belong to the majority spin. The least direct gap within one spin lies at the zone-boundary point k = (0.5, 0.5, 0). Here k is in the reciprocal axes of the conventional cell."]}, "run_times": {"relaxation_and_ground_state": ["The learned potential PET-OMat, first guess at the structure, which DFT may not use (10 atoms): 7 s on 4 vCPUs (AMD EPYC).", "r²SCAN+U single point, 11 runs (10 atoms, spin-polarised): from 54 s to 9.8 min (both of those: 3×3×3 k-mesh) on 4 vCPUs (Intel Xeon), summing to 30 min.", "r²SCAN+U single point, 5 runs (20 atoms, 18 k-points, spin-polarised, light settings): 50 s to 2.4 min each on 16 vCPUs (Intel Xeon), summing to 6.8 min.", "r²SCAN+U search for the lowest filling of the orbitals, 3 runs (10 atoms, spin-polarised, light settings): from 52 s (8 k-points) to 2.5 min (2×2×2 k-mesh) on 4 vCPUs (Intel Xeon), summing to 4.7 min.", "r²SCAN+U relaxation, stopped by an error (10 atoms, 3×3×3 k-mesh, spin-polarised, 30 steps): 22 min on 16 vCPUs (Intel Xeon).", "r²SCAN+U relaxation, 6 runs (spin-polarised): from 1.7 min (10 atoms, 3×3×3 k-mesh, 2 steps) to 11 min (20 atoms, 72 k-points, 2 steps) on 16 vCPUs (Intel Xeon), summing to 33 min.", "r²SCAN+U single point with band energies, 3 runs (10 atoms, spin-polarised): from 1.7 min (3×3×3 k-mesh, bands at 16 k-points) to 2.2 min (144 k-points, bands at 44 k-points) on 16 vCPUs (Intel Xeon), summing to 6.1 min.", "r²SCAN+U+SOC single point with band energies, 2 runs (10 atoms, 3×3×3 k-mesh): 4.2 min (bands at 16 k-points) and 24 min (with a search for the band edges over many further k-points) on 16 vCPUs (Intel Xeon).", "Together these used 28 vCPU-hours."]}}